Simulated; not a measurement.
{"formula": "Sc3InC", "space_group": "Pm-3m", "property": "phonon-limited electrical resistivity", "method": {"name": "An attempt at harmonic phonons and their coupling to the electrons by linear response in r²SCAN, without spin–orbit coupling, and then at the Boltzmann equation, whose result our own script scales to the converged plasma energy", "program": "dft"}, "notes": ["The DFT code relaxed the crystal again in r²SCAN, where its volume is the same. Linear response gave its harmonic phonons and their coupling to the electrons, on a mesh that stands for a supercell 14 Å wide. The electrons' smearing of 0.4 eV, with which the phonons were calculated, can hide a weak charge-density wave. For the sums over the Fermi surface, the phonons and their coupling were interpolated onto a much denser mesh."], "caution": "Some of these results are doubtful; see the notes after them.", "structure": {"cell": {"a": 4.543}, "sites": [["Sc", "3c", 0, 0.5, 0.5], ["In", "1a", 0, 0, 0], ["C", "1b", 0.5, 0.5, 0.5]], "relaxed_in": "r²SCAN", "starting_structure": "a calculated one from the Materials Project"}, "values": {"resistivity_300K_microohm_cm": null}, "ground_state": {"method": "r²SCAN", "program": "dft", "energy_above_hull_meV_per_atom": 0, "magnetic_order": "none"}, "notes_on_the_results": {"notes": ["No value is given. It is a semimetal or a poor metal, with a plasma energy of 0.7 eV in r²SCAN, whose few carriers depend too much on the functional and the mesh.", "The run's numbers follow all the same. They may be far off.", "By the Boltzmann equation, phonons give a perfect crystal 25.8 μΩ cm at 300 K.", "Carriers, in r²SCAN: a plasma energy of 0.70 eV, 0.06 states per eV per atom at the Fermi level, and a root mean square speed of 0.24 × 10⁶ m/s.", "Scattering: λ = 0.01, and λ_tr = 0.01 with each collision counted by how much it turns the current. Half of λ_tr comes from phonons under 19.8 meV. The lifetime, by Drude's formula, is 386 fs.", "In μΩ cm, the resistivity is 1207 λ_tr over the square of the plasma energy in eV, times 0.90 for how fully 300 K excites the phonons, and times 0.87 for the rest: the current favours the states that scatter least, and the bands change within kT of the Fermi level. With only the temperature and the phonons' excitation changed, as in Ziman's formula, it rises by 0.395% per K at 300 K, and falls to 3.2 μΩ cm at 77 K, where that formula errs high. Half of the resistivity at 77 K comes from phonons under 18.0 meV.", "The mean free path, weighted by the current, is 109 nm. A square wire 8 nm wide along an edge of the cubic cell would have 283 μΩ cm, if its walls scatter every electron diffusely. Wires in other directions may differ: in our two tests on cubic metals, they gave up to 7% more in NiAl, and about twice as much in ReO₃.", "By Drude's formula, the resistivity is scaled from the plasma energy on the Fermi surface's mesh to the converged one. The mean free path isn't scaled, and its change with the mesh isn't given. With an eighth of the points on the mesh for the Fermi surface, the resistivity comes out 26% higher, and the wire's differs by 1%. That is usually mostly the coarser mesh's own error, and no error bar. The density of states on the mesh for the Fermi surface is 5% above the converged one, so λ is probably about as much too high. The figure that is given for the states at the Fermi level is the converged one, and not the mesh's. The phonons' own mesh wasn't refined. The phonons were calculated directly at none of the wavevectors that would double the primitive cell, so an instability there could be missed."], "on_the_method": {"known_error": "In our tests it gave 0.35 to 1.6 times the measured resistivities of 37 compounds, and typically 0.85 times. Those runs had passed the checks that this one failed."}}, "run_times": {"this_property": ["r²SCAN single point, 2 runs (5 atoms): 4 s (5×5×5 k-mesh) and 7 s (11×11×11 k-mesh) on 4 vCPUs (AMD EPYC).", "r²SCAN relaxation (5 atoms, 500 k-points, 2 steps): 6 s on 4 vCPUs (AMD EPYC).", "r²SCAN DFPT electron–phonon coupling with its ground state, Boltzmann resistivity and Eliashberg equations (5 atoms, 9×9×9 k-mesh, 3×3×3 q-mesh, 22×22×22 fine k- and q-mesh): 19 min on 16 vCPUs (AMD EPYC).", "Together these used 5.0 vCPU-hours."]}}